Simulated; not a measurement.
{"formula": "Nb2O5", "space_group": "C2/c", "property": "a dopant's or impurity's charge states, levels and formation energy", "of": {"defect": "interstitial Pt"}, "series": ["Guests between the atoms in Nb2O5 (C2/c)", "Pt between the atoms in different crystals"], "results": {"r²SCAN": {"method": {"name": "r²SCAN supercell at one k-point, searched from several starting structures in PBEsol, with more supplied afterwards, corrected for its size, and set against HSE06's band edges, with the energies of the states that are stable or nearly so from a larger supercell of 168 atoms", "program": "VASP 6.6.1 for the supercells and the alignment of the band edges, and our DFT code for the host's permittivities, gap in HSE06 and competing phases, with our own scripts for the search, the relaxations and the size correction", "known_error": "As it's run here, against 10 measured levels of interstitials (all in Si or Ge), this method was 0.08 eV off on average, or 7% of the gap (18% at worst), where guessing mid-gap is 27% off. Any that it didn't find in the gap (2) count as at its edge. That passed our mark. As it's run here, against 33 measured levels of 4d and 5d metals on a site (21 in Si or Ge), this method was 0.18 eV off on average, or 14% of the gap (35% at worst), and mostly too high, where guessing mid-gap is 26% off. Any that it didn't find in the gap (5) count as at its edge. That passed our mark. The tests of the method as it's run here weren't blind: the calculation, and our rules for which values count, were refined after results on those cases had been seen, though nothing was fitted to them. Formation energies were checked only for 8 interstitial 3d metals in Si, and were 0.43 eV (16%) from measured ones on average, and mostly too low.", "formation_energies": "They are VASP's, all lowered by 0.08 eV, which is our DFT code's difference from it on single points at a charge of +4, each with its own elements. That is because VASP's PAW files here are lighter. At a charge of +2 the shifted energy still lies about 0.12 eV below our DFT code's."}, "values": {"host_band_gap_in_HSE06_eV": 4.06, "stable_charges": [7, 6, 5, 4, 2], "further_charges_may_be_stable": true, "transition_levels": [{"charges": "+7/+6", "above_valence_band_eV": 0.43, "below_conduction_band_eV": 3.63}, {"charges": "+6/+5", "above_valence_band_eV": 0.48, "below_conduction_band_eV": 3.58}, {"charges": "+5/+4", "above_valence_band_eV": 0.68, "below_conduction_band_eV": 3.38}, {"charges": "+4/+2", "above_valence_band_eV": 2.57, "below_conduction_band_eV": 1.49}], "formation_energy_with_fermi_level_at_valence_band_top_eV": {"+7": -9.13, "+6": -8.7, "+5": -8.22, "+4": -7.54, "+3": -4.74, "+2": -2.4}, "formation_energy_with_fermi_level_in_mid_gap_eV": 0.58, "growth_for_these_energies": {"favours_the_defect": "most", "chemical_potentials_from_elements_at_0_K_eV": {"Pt": 0.0}, "in_equilibrium_with": ["elemental Pt"]}, "unpaired_electrons": {"+7": 1, "+6": 2, "+5": 1, "+4": 0, "+2": 0}, "capture_of_a_carrier": {"charge_before": 2, "captures": "hole", "zero_phonon_line_eV": 2.34, "relaxation_energy_eV": 1.51, "mean_phonon_energy_meV": 37, "huang_rhys_factor": 41.2, "classical_barrier_to_nonradiative_capture_eV": 0.11, "emission_peak_if_radiative_eV": 0.83, "emission_width_at_300_K_eV": 0.71}}, "bader_charges": {"method": "Bader's partition of r²SCAN's density in our DFT code, on VASP's structures and spins, in units of e. They are usually much smaller than formal charges.", "by_the_cell's_charge": {"+7": {"guest": 2.12, "nearest_neighbours": [{"element": "O", "count": 6, "mean_charge": -0.89, "in_the_perfect_crystal": -1.17}]}, "+6": {"guest": 1.93, "nearest_neighbours": [{"element": "O", "count": 6, "mean_charge": -0.98, "in_the_perfect_crystal": -1.12}]}, "+5": {"guest": 1.81, "nearest_neighbours": [{"element": "O", "count": 6, "mean_charge": -1.03, "in_the_perfect_crystal": -1.12}]}, "+4": {"guest": 1.62, "nearest_neighbours": [{"element": "O", "count": 6, "mean_charge": -1.08, "in_the_perfect_crystal": -1.12}]}, "+2": {"guest": 0.93, "nearest_neighbours": [{"element": "O", "count": 5, "mean_charge": -1.1, "in_the_perfect_crystal": -1.12}]}}}, "second_code": {"method": "Our DFT code repeated the stable states in r²SCAN as single points on VASP's structures and spins, with its own PAW files and its own energies of the elements. It then searched each for a lower electronic state, with the spin free and the atoms held. The structures, the band edges, any change in a larger supercell and any hydrogen-like estimate are taken from the first calculation, so those aren't checked.", "levels_above_valence_band": {"(+7/+6)": {"VASP_eV": 0.43, "dft_eV": 0.45, "difference_as_percent_of_the_gap": 0.5}, "(+6/+5)": {"VASP_eV": 0.48, "dft_eV": 0.49, "difference_as_percent_of_the_gap": 0.2}, "(+5/+4)": {"VASP_eV": 0.68, "dft_eV": 0.67, "difference_as_percent_of_the_gap": -0.3}, "(+4/+2)": {"VASP_eV": 2.57, "dft_eV": 2.63, "difference_as_percent_of_the_gap": 1.5}}, "formation_energy_from_the_elements_in_mid_gap": {"VASP_eV": 0.67, "dft_eV": 0.58, "difference_as_percent": -12.5}, "search_by_charge": {"+7": "It found no state more than 0.05 eV lower.", "+6": "It found no state more than 0.05 eV lower.", "+5": "It found no state more than 0.05 eV lower.", "+4": "It found no state more than 0.05 eV lower.", "+2": "It found no state more than 0.05 eV lower."}}, "g0w0": {"method": "Our DFT code ran G₀W₀ from r²SCAN, without spin–orbit coupling, on the host's own cell, with a k-mesh of 3×3×3, and on the defect's closed shells, with the supercell's 70 sites and one k-point. A closed shell's quasiparticle gives the level with the atoms held, and our own code corrects that for the cell's size, taking its charge as a point. VASP's energy of the relaxation that follows is added where an electron leaves, and subtracted where one arrives. A level that takes several electrons at once is the mean of its steps. These levels weren't converged in the cell's size or checked against measurements, and a d or f level can depend strongly on the functional from which G₀W₀ starts.", "host's_gap_eV": 4.08, "levels": {"(+5/+4)": {"r²SCAN's_level_as_percent_of_HSE06's_gap": 17, "G₀W₀'s_level_above_its_valence_band_eV": 0.3, "as_percent_of_its_gap": 7, "steps": [{"from_charge": 4, "to_charge": 5, "G₀W₀'s_level_with_the_atoms_held_eV": -0.24, "r²SCAN's_relaxation_energy_eV": 0.77, "change_in_a_larger_supercell_eV": -0.23}]}, "(+4/+2)": {"r²SCAN's_level_as_percent_of_HSE06's_gap": 63, "G₀W₀'s_level_above_its_valence_band_eV": 2.45, "as_percent_of_its_gap": 60, "steps": [{"from_charge": 4, "to_charge": 3, "G₀W₀'s_level_with_the_atoms_held_eV": 3.57, "r²SCAN's_relaxation_energy_eV": 0.63, "change_in_a_larger_supercell_eV": -0.13}, {"from_charge": 2, "to_charge": 3, "G₀W₀'s_level_with_the_atoms_held_eV": 0.63, "r²SCAN's_relaxation_energy_eV": 1.51, "change_in_a_larger_supercell_eV": -0.05}]}}}}, "HSE06": {"method": {"name": "HSE06 supercell at one k-point, with the atoms relaxed from where r²SCAN left them after a search in PBEsol, and from the structures that were supplied afterwards, and corrected for its size, with r²SCAN's changes of energy in a larger supercell of 168 atoms", "program": "Our DFT code, after the semilocal runs in VASP 6.6.1, with our own scripts for the search, the relaxations and the size correction", "known_error": "As it's run here, against 9 measured levels of interstitials (all in Si or Ge), this method was 0.13 eV off on average, or 12% of the gap (28% at worst), where guessing mid-gap is 26% off. Any that it didn't find in the gap (2) count as at its edge. That missed our pass mark, since it lacked over a fifth of the levels. It gave no value for 1 more. As it's run here, against 33 measured levels of 4d and 5d metals on a site (21 in Si or Ge), this method was 0.12 eV off on average, or 10% of the gap (32% at worst), and mostly too high, where guessing mid-gap is 26% off. Any that it didn't find in the gap (6) count as at its edge. That passed our mark. The tests of the method as it's run here weren't blind: the calculation, and our rules for which values count, were refined after results on those cases had been seen, though nothing was fitted to them."}, "values": {"host_band_gap_eV": 4.08, "stable_charges": null, "transition_levels": [{"charges": "+7/+5", "above_valence_band_eV": 0.33, "below_conduction_band_eV": 3.75}, {"charges": "+5/+4", "above_valence_band_eV": 0.46, "below_conduction_band_eV": 3.62}, {"charges": "+4/+2", "above_valence_band_eV": 2.66, "below_conduction_band_eV": 1.42}, {"charges": "+2/+1", "above_valence_band_eV": null, "below_conduction_band_eV": null}, {"charges": "+1/0", "above_valence_band_eV": null, "below_conduction_band_eV": null}]}}, "DD-RSH-CAM": {"method": {"name": "DD-RSH-CAM supercell at one k-point, with the atoms relaxed from where r²SCAN left them after a search in PBEsol, and from the structures that were supplied afterwards, and corrected for its size, with r²SCAN's changes of energy in a larger supercell of 168 atoms", "program": "Our DFT code, after the semilocal runs in VASP 6.6.1, with our own scripts for the search, the relaxations and the size correction", "known_error": "As it's run here, against 9 measured levels of interstitials (all in Si or Ge), this method was 0.23 eV off on average, or 20% of the gap (54% at worst), and mostly too high, where guessing mid-gap is 26% off. Any that it didn't find in the gap (2) count as at its edge. That missed our pass mark, since it lacked over a fifth of the levels. It gave no value for 1 more. As it's run here, against 31 measured levels of 4d and 5d metals on a site (21 in Si or Ge), this method was 0.17 eV off on average, or 13% of the gap (32% at worst), and mostly too high, where guessing mid-gap is 25% off. Any that it didn't find in the gap (6) count as at its edge. That passed our mark. It gave no value for 2 more. The tests of the method as it's run here weren't blind: the calculation, and our rules for which values count, were refined after results on those cases had been seen, though nothing was fitted to them."}, "values": {"host_band_gap_eV": 4.82, "stable_charges": null, "transition_levels": [{"charges": "+7/+5", "above_valence_band_eV": 1.06, "below_conduction_band_eV": 3.75}, {"charges": "+5/+4", "above_valence_band_eV": 1.06, "below_conduction_band_eV": 3.75}, {"charges": "+4/+2", "above_valence_band_eV": 3.19, "below_conduction_band_eV": 1.63}, {"charges": "+2/+1", "above_valence_band_eV": null, "below_conduction_band_eV": null}, {"charges": "+1/0", "above_valence_band_eV": null, "below_conduction_band_eV": null}]}}}, "formation_energy_from_the_elements_in_mid_gap": {"about": "The guest comes from its element at 0 K, and any atom that it replaces returns to its own, so no compound limits their chemical potentials. The Fermi level is in the middle of HSE06's gap, and each method has its own lowest charge there. The elements have r²SCAN's structures and magnetic orders in each method, but for weak moments and moves worth under 0.05 eV, and any change that r²SCAN found in a larger supercell is added in each. Unless it's noted otherwise, the r²SCAN and rev-vdW-DF2 values are VASP's, shifted by our DFT code's difference from it on single points in r²SCAN. The HSE06 value comes from the same code and supercells as its levels, with no dispersion forces. The rev-vdW-DF2 value comes from single points in VASP on r²SCAN's structures and spins, at each charge within 0.5 eV of the lowest in r²SCAN. HSE06's and rev-vdW-DF2's formation energies haven't been checked against measurements.", "r²SCAN": {"program": "VASP, shifted towards our DFT code", "charge": 4, "energy_eV": 0.58}, "HSE06": {"no_value": "It isn't settled in this method."}, "rev-vdW-DF2": {"program": "VASP, shifted towards our DFT code", "charge": 4, "energy_eV": 0.94}, "agreement": {"on_the_sign": "they agree", "spread_eV": 0.36, "spread_as_percent_of_the_mean_size": 47}}, "explaining_quantities": {"about": "These are for the first supercell, and the charges that came out stable, except those whose energy is only an estimate. Each functional relaxes from the last one's structure, and stops once it's predicted to gain under 8 meV more (16 in r²SCAN, after its first step), so distances may be a few hundredths of an Å off its own minimum, or still the last one's. One k-point can split bonds that should be equal, by as much as 6% for a soft centre in a narrow gap, and so a splitting of that size doesn't show a real distortion. A guest's move off its site may be false too. Orbitals are Kohn–Sham ones at the supercell's one k-point, which misses the band edges, and count from that functional's own valence-band top with no correction for the cell's charge, so they aren't transition levels. The nearest atoms needn't all be bonded.", "host_band_edges_on_r²SCAN's_structure_with_the_mean_potentials_aligned": {"r²SCAN": {"valence_band_top_eV": 0.0, "conduction_band_bottom_eV": 3.01}, "HSE06": {"valence_band_top_eV": -0.7, "conduction_band_bottom_eV": 3.36}}, "host_static_permittivity_in_r²SCAN_principal_values": [17.1, 30.3, 58.0], "r²SCAN": {"moments_and_shares": "within VASP's atomic spheres", "by_charge": {"+7": {"nearest_atoms_Å": {"O": [1.87, 1.92, 1.93, 1.94, 2.0, 2.02]}, "largest_move_of_a_host_atom_Å": 2.76, "the_cell's_moment_μB": 1, "moment_on_the_guest_μB": 0.41, "highest_filled_orbital": {"eV": -0.03, "percent_on_the_guest": 3}, "lowest_empty_orbital": {"eV": 0.47, "percent_on_the_guest": 31}}, "+6": {"nearest_atoms_Å": {"O": [1.9, 1.92, 1.93, 1.98, 1.99, 1.99]}, "largest_move_of_a_host_atom_Å": 0.4, "the_cell's_moment_μB": 2, "moment_on_the_guest_μB": 0.53, "highest_filled_orbital": {"eV": 0.02, "percent_on_the_guest": 28}, "lowest_empty_orbital": {"eV": 0.55, "percent_on_the_guest": 28}}, "+5": {"nearest_atoms_Å": {"O": [1.92, 1.93, 1.98, 1.99, 2.0, 2.02]}, "largest_move_of_a_host_atom_Å": 0.38, "the_cell's_moment_μB": 1, "moment_on_the_guest_μB": 0.32, "highest_filled_orbital": {"eV": 0.19, "percent_on_the_guest": 29}, "lowest_empty_orbital": {"eV": 0.73, "percent_on_the_guest": 37}}, "+4": {"nearest_atoms_Å": {"O": [1.98, 2.0, 2.0, 2.01, 2.01, 2.03]}, "largest_move_of_a_host_atom_Å": 0.31, "the_cell's_moment_μB": 0, "highest_filled_orbital": {"eV": 0.25}, "lowest_empty_orbital": {"eV": 2.9, "percent_on_the_guest": 17}}, "+2": {"nearest_atoms_Å": {"O": [1.99, 2.0, 2.0, 2.06, 2.35]}, "largest_move_of_a_host_atom_Å": 0.7, "the_cell's_moment_μB": 0, "highest_filled_orbital": {"eV": 0.78}, "lowest_empty_orbital": {"eV": 3.05, "percent_on_the_guest": 1}}}}, "HSE06": {"moments_and_shares": "Hirshfeld's and Voronoi's, in our DFT code", "by_charge": {"+7": {"is_settled": false, "nearest_atoms_Å": {"O": [1.93, 1.93, 1.93, 1.95, 1.99, 2.01]}, "largest_move_of_a_host_atom_Å": 2.77, "the_cell's_moment_μB": 1, "moment_on_the_guest_μB": 0.16, "highest_filled_orbital": {"eV": -0.07, "percent_on_the_guest": 5}, "lowest_empty_orbital": {"eV": 2.11, "percent_on_the_guest": 12}}, "+5": {"is_settled": false, "nearest_atoms_Å": {"O": [1.89, 1.92, 1.98, 1.99, 1.99, 2.0]}, "largest_move_of_a_host_atom_Å": 0.39, "the_cell's_moment_μB": 1, "moment_on_the_guest_μB": 0.3, "highest_filled_orbital": {"eV": 0.1, "percent_on_the_guest": 21}, "lowest_empty_orbital": {"eV": 1.9, "percent_on_the_guest": 27}}, "+4": {"is_settled": false, "nearest_atoms_Å": {"O": [1.95, 1.98, 2.0, 2.0, 2.0, 2.01]}, "largest_move_of_a_host_atom_Å": 0.3, "the_cell's_moment_μB": 0, "highest_filled_orbital": {"eV": 0.14, "percent_on_the_guest": 30}, "lowest_empty_orbital": {"eV": 4.13, "percent_on_the_guest": 12}}, "+2": {"is_settled": false, "nearest_atoms_Å": {"O": [1.99, 2.0, 2.01, 2.05, 2.43]}, "largest_move_of_a_host_atom_Å": 0.62, "the_cell's_moment_μB": 0, "highest_filled_orbital": {"eV": 1.07, "percent_on_the_guest": 42}, "lowest_empty_orbital": {"eV": 4.24, "percent_on_the_guest": 1}}}}, "DD-RSH-CAM": {"moments_and_shares": "Hirshfeld's and Voronoi's, in our DFT code", "by_charge": {"+7": {"is_settled": false, "nearest_atoms_Å": {"O": [1.92, 1.94, 1.95, 1.96, 1.98, 2.0]}, "largest_move_of_a_host_atom_Å": 2.78, "the_cell's_moment_μB": 1, "moment_on_the_guest_μB": 0.07, "highest_filled_orbital": {"eV": -0.09, "percent_on_the_guest": 4}, "lowest_empty_orbital": {"eV": 3.69, "percent_on_the_guest": 8}}, "+5": {"is_settled": false, "nearest_atoms_Å": {"O": [1.92, 1.93, 1.97, 1.99, 1.99, 2.0]}, "largest_move_of_a_host_atom_Å": 0.41, "the_cell's_moment_μB": 1, "moment_on_the_guest_μB": 0.13, "highest_filled_orbital": {"eV": 0.04, "percent_on_the_guest": 19}, "lowest_empty_orbital": {"eV": 3.37, "percent_on_the_guest": 12}}, "+4": {"is_settled": false, "nearest_atoms_Å": {"O": [1.94, 1.97, 2.0, 2.0, 2.0, 2.01]}, "largest_move_of_a_host_atom_Å": 0.29, "the_cell's_moment_μB": 0, "highest_filled_orbital": {"eV": 0.03, "percent_on_the_guest": 24}, "lowest_empty_orbital": {"eV": 4.93, "percent_on_the_guest": 9}}, "+2": {"is_settled": false, "nearest_atoms_Å": {"O": [1.99, 2.0, 2.01, 2.05, 2.46]}, "largest_move_of_a_host_atom_Å": 0.55, "the_cell's_moment_μB": 0, "highest_filled_orbital": {"eV": 1.24, "percent_on_the_guest": 46}, "lowest_empty_orbital": {"eV": 5.02, "percent_on_the_guest": 0}}}}}, "structure": {"host": {"relaxed_in": "r²SCAN", "relaxed_by": "our DFT code", "cell": {"a": 12.795, "b": 4.893, "c": 5.577, "beta": 104.55}, "sites": [["Nb", "8f", 0.1403, 0.2423, 0.2512], ["O", "4e", 0, 0.1056, 0.25], ["O", "8f", 0.1099, 0.4453, 0.9734], ["O", "8f", 0.2055, 0.07, 0.6279]], "starting_structure": "a measured one from the Crystallography Open Database"}, "defect_in_r²SCAN": {"supercell_vectors_Å": [[6.397, -7.339, 0.03], [-7.823, -2.446, 5.362], [-4.971, -7.339, -5.421]], "the_16_nearest_atoms_from_the_guest_by_charge_Å": {"+7": [["O", 0.85, -1.47, -0.79], ["O", -0.82, 1.5, 0.86], ["O", -1.72, -0.77, -0.42], ["O", -0.2, 0.85, -1.73], ["O", 0.14, -0.8, 1.83], ["O", 1.83, 0.68, 0.51], ["Nb", 1.77, -0.06, 2.54], ["Nb", -2.13, -0.03, -2.52], ["O", -2.68, 1.54, -1.34], ["O", -0.88, -3.2, 0.97], ["O", -1.01, -1.55, -3.03], ["O", 0.81, 3.4, -0.75], ["Nb", 0.96, 2.54, -2.34], ["Nb", 0.91, -2.37, -2.55], ["O", -3.25, 0.96, 1.36], ["O", 2.92, -1.43, 1.69]], "+6": [["O", -1.71, -0.72, -0.41], ["O", 0.98, -1.46, -0.78], ["O", 0.24, -0.81, 1.73], ["O", -0.7, 1.69, 0.77], ["O", 1.78, 0.89, 0.1], ["O", -0.04, 0.7, -1.87], ["Nb", 1.91, 0.09, -2.2], ["Nb", 1.08, -2.74, 0.84], ["Nb", 1.11, 2.81, 0.81], ["Nb", -2.01, 0.18, -2.39], ["O", -0.75, -3.11, 0.6], ["O", 2.71, -1.49, 1.36], ["O", 1.33, 1.69, 2.73], ["O", -2.8, 1.64, -1.4], ["Nb", 0.33, 0.24, 3.53], ["Nb", -2.51, 2.49, 0.66]], "+5": [["O", -1.72, -0.76, -0.4], ["O", 0.99, -1.47, -0.77], ["O", -0.69, 1.68, 0.79], ["O", 0.24, -0.83, 1.8], ["O", -0.04, 0.7, -1.88], ["O", 1.82, 0.88, 0.12], ["Nb", 1.91, 0.09, -2.16], ["Nb", 1.08, -2.69, 0.88], ["Nb", -2.0, 0.17, -2.33], ["Nb", 1.13, 2.77, 0.83], ["O", -0.74, -3.12, 0.65], ["O", 2.78, -1.53, 1.39], ["Nb", 0.34, 0.18, 3.47], ["O", 1.33, 1.7, 2.78], ["O", -2.8, 1.63, -1.36], ["Nb", -2.51, 2.49, 0.7]], "+4": [["O", -0.97, 1.52, 0.82], ["O", 0.75, -1.68, -0.78], ["O", -0.22, 0.86, -1.79], ["O", 0.05, -0.68, 1.89], ["O", 1.78, 0.83, 0.42], ["O", -1.84, -0.85, -0.1], ["Nb", -1.89, -0.02, 2.15], ["Nb", -1.03, 2.66, -0.79], ["Nb", 2.02, -0.06, 2.18], ["Nb", -1.09, -2.7, -0.79], ["O", 0.78, 3.19, -0.69], ["O", -2.77, 1.57, -1.37], ["O", -1.3, -1.64, -2.77], ["Nb", -0.3, -0.13, -3.46], ["O", 2.86, -1.62, 1.39], ["Nb", 2.57, -2.44, -0.69]], "+2": [["O", -1.77, -0.82, -0.4], ["O", -0.73, 1.69, 0.78], ["O", 1.01, -1.5, -0.86], ["O", 1.87, 0.85, 0.09], ["O", 0.38, -1.0, 2.1], ["Nb", 1.71, 0.17, -2.11], ["Nb", -1.74, 0.18, -2.09], ["O", -0.03, 1.03, -2.63], ["Nb", 1.08, -2.51, 0.83], ["Nb", 1.13, 2.68, 0.84], ["O", -0.71, -3.15, 0.74], ["O", -2.74, 1.67, -1.37], ["O", 1.36, 1.64, 2.8], ["O", 2.84, -1.53, 1.41], ["O", -1.05, -1.47, -3.11], ["Nb", 0.4, 0.12, 3.58]]}}}, "notes": {"on all the methods": ["Charges from +7 to +2 were calculated, in a supercell of 70 atoms whose images lie 9.7 Å apart. There, at one mean-value k-point, away from Γ, VASP relaxed 167 defect structures with PBEsol, and then, with r²SCAN, the best at each charge that the defect held. A relaxation stops, often at its first step in the second functional, once it is predicted to gain under 4 meV more in the first or 8 meV in the second (16 after its first step), and that gain is counted. One that runs out of steps may have up to 50 meV left. The size correction (after Kumagai and Oba) uses a static permittivity of 17 to 58 by axis. Of the structures in PBEsol, 120 began from random places, at charges of +6, +5, +4, +3 and +2. An earlier best structure at each such charge was also relaxed further in PBEsol, towards a tolerance of 0.2 meV. Where PBEsol left other forms near the best there, the lowest few were relaxed in r²SCAN too. Last, two in PBEsol began from the best structure of a nearby charge. That stage, with its finds carried to nearby charges, lowered the first supercell's own state by 0.09 eV at +3. Since the first supercell's size can decide between close structures, one more of them, at a charge of +2, was relaxed in r²SCAN in a larger one too. No clearly lower state came of that. After all that, one more structure was supplied, since other runs of ours suggested a lower state or a further stable charge. At +7 there was one that we had reached by relaxations, at this charge or others, from a structure that our searches by DFT had found for another guest in this crystal. That one was relaxed in r²SCAN in the first supercell and, if it was sound there, in the larger one, which decides. At +7 it gave the only state that the defect holds by itself in r²SCAN. This study's search in PBEsol hadn't reached +7. Each form that we had reached so was also tried in PBEsol at any nearby charge where it seemed promising, and only the best were supplied.", "But for what was supplied, only its likeliest places and some random ones were calculated, so a lower one may have been missed.", "A guest that takes a host atom's site, and leaves that atom between the others, can count as this defect too, but the search often misses such forms. The values aren't compared with those of the two as separate defects, which may cost less.", "At a charge of +7 it has in effect taken one Nb's site in the first supercell, so the atom without a site is the host's.", "Only the nearest neighbours are listed, so longer bonds may be left out.", "Every value leaves out spin–orbit coupling, which in r²SCAN hardly changes the host's gap. It is strong in the 5d shell of Pt, so any level or spin that involves that shell is less sure.", "The host was relaxed with its symmetry kept. On a coarser k-mesh that both codes took, VASP's gap with the supercell's PAW files differs from our DFT code's in HSE06 by −0.085 eV (−2.1%), and in DD-RSH-CAM by −0.088 eV (−1.8%). The conduction-band bottom is set by our DFT code's gap, so depths below it from VASP's cells would change by as much against VASP's own.", "DD-RSH-CAM's share of exact exchange comes from the electronic permittivity in r²SCAN, and wasn't made self-consistent. Fitted to the screening in the random-phase approximation on r²SCAN's bands, its inverse range is 1.41 Å⁻¹.", "The search can still miss a lower structure. In 91 settled defects of a random sample, twelve further random starting structures at each charge that they held lowered the least energy at some Fermi level by over 0.1 eV in 11, in r²SCAN's first supercell. The median of those falls was 0.4 eV (17% of the gap), and the largest 1.9 eV. Counting unstable charges too, 27 of 424 states fell by over 0.1 eV. This record's search had one more round than was tested there, and how often that still misses a structure wasn't measured.", "At a charge of +3, the search's last stage replaced its earlier state, for a gain of under 0.5 eV. That earlier state could still be the lower in a larger supercell or a hybrid.", "To scale any error here, 0.1 eV is 2.5% of this crystal's gap in HSE06. The tests and other runs of ours that the methods' notes cite mostly used earlier builds of the programs."], "on r²SCAN": ["Aligned by the mean electrostatic potential, HSE06's valence-band top lies 0.70 eV below r²SCAN's, and its conduction-band bottom 0.35 eV above r²SCAN's, whose gap is 3.01 eV with the supercell's settings. Unless it is said below, a deep level stays put while those edges move, so its depth changes by that edge's shift.", "With r²SCAN, VASP also relaxed the states that are stable or nearly so in a larger supercell, of 168 atoms whose images lie 12.8 Å apart, and corrected them likewise. That changed their energies by +0.87 eV at +7, +0.66 eV at +6, +0.45 eV at +5, +0.22 eV at +4, +0.09 eV at +3 and +0.04 eV at +2. The results include those changes, while the structures and the relaxation that follows a capture are the first cell's. Any other charge takes the change of the nearest one that was repeated. Counting from the valence-band top, the first cell alone gave (+7/+6) at 0.64 eV; (+6/+5) at 0.69 eV; (+5/+4) at 0.91 eV; (+4/+2) at 2.66 eV; (+2/+1) not settled; (+1/0) not settled. A still larger cell might move (+7/+6), (+6/+5), (+5/+4) and the formation energy by up to as much again, either way.", "The level (+4/+2) takes more than one electron at once (negative U), and there the charge +3 lies 0.23 eV higher. It isn't known whether the defect can turn negative.", "At a charge of +4, it has 6 O at 1.98 to 2.03 Å. At a charge of +5, with one unpaired electron and 76% of the atoms' spin on one Pt and two O, it has 6 O at 1.92 to 2.02 Å. At a charge of +2, it has 5 O at 1.99 to 2.35 Å, and one O atom has moved 0.7 Å away from it. At a charge of +6, with two unpaired electrons and 62% of the atoms' spin on one Pt and two O, it has 6 O at 1.90 to 1.99 Å. At a charge of +7, with one unpaired electron and 74% of the atoms' spin on four O and one Pt, it has 6 O at 1.87 to 2.02 Å, and one Nb atom has moved 2.8 Å away from it.", "At a charge of +2 the defect can capture a hole from the valence-band top, which frees 2.34 eV. The atoms then move, by 6.2 amu^½ Å in mass-weighted distance, and give 1.51 eV to phonons, so the emission peaks at 0.83 eV. Of that relaxation, 0.33 eV is the correction for the cell's size, mostly for the ions' polarisation beyond it. The motion and its forces are only those within the cell. By the forces that set off that motion, the phonons' mean energy is 37 meV, and so the Huang–Rhys factor is 41. That makes the band 0.56 eV wide at half its height in the cold, and 0.71 eV at 300 K. The two states' parabolas cross 0.11 eV up, which is the classical barrier to capture without light. Any error in HSE06's gap passes into these energies. This capture is at the level (+3/+2), 2.34 eV above the valence-band top and 1.72 eV below the conduction-band bottom. That isn't among the levels above, since the state at a charge of +3 misses being stable by 0.23 eV where it comes nearest. In that state, with one unpaired electron and 53% of the atoms' spin on one Pt, it has 6 O at 2.00 to 2.31 Å. Stiff modes rule the phonons' mean energy, so the Huang–Rhys factor is a lower bound. This isn't the light of a transition within Pt's own d or f shells, which wasn't calculated. The hole is taken from its band's edge, though by this method it first traps itself in this crystal, by 0.42 eV, which would lower the zero-phonon line by as much. In our tests of an earlier version of this method in GaN, emission peaks were 0.15 to 0.9 eV too low, or 4 to 26% of its gap.", "Where Pt has a partly filled d or f shell, its levels are less sure, since r²SCAN misplaces such a shell. At a charge of +7 the correction for the cell's size is 3.1 eV. It takes the charge as a point, and hasn't been tested here at so high a charge, so what rests on that state is less sure than usual. The study stops at a charge of +7, though the defect may have more electrons to lose. So a level may be missing, and the formation energy too high where the Fermi level is low.", "These further numbers aren't settled. With a calculated band mass of 1.2 free-electron masses, a hydrogen-like model would bind the electron at a charge of +1 by roughly 0.069 eV.", "Whether a charge more negative than +2 is stable isn't known, since that turns on an energy that this method can't give.", "These numbers aren't settled, and are only for information. With the Fermi level at the valence-band top, the formation energy came out at 1.59 eV or less at a charge of +1 and 5.64 eV or less at 0. A bound isn't a run's energy, but that of the next charge with a weakly bound carrier added.", "With the Fermi level less than 1.89 eV above the valence-band top its energy is below zero, so it would form until it had pushed the Fermi level back.", "The size correction reaches 3.1 eV in the first supercell, so the energy at a charge of +7, +6, +5 and +4 is less sure. The level (+7/+6) lies inside r²SCAN's own valence band, and would leave the gap if it moved with that edge to HSE06's. The level (+6/+5) lies inside r²SCAN's own valence band, and would leave the gap if it moved with that edge to HSE06's. The level (+5/+4) lies inside r²SCAN's own valence band, and would leave the gap if it moved with that edge to HSE06's. By this method, the last hole at a charge of +7 and +6 is bound hardly more deeply, if at all, than one that traps itself in the perfect crystal, which gains 0.42 eV with its self-interaction avoided. So it may belong or pass to the host, and those charges may not be stable. The charges +6 and +5 are stable by 0.10 eV at most, which is within this method's error, so they may not all be stable. In such a compound of Nb, HSE06's gap may be too wide as well as too narrow, and the levels' depths err with it. The edges' error also passes into the formation energies of charged states, and of those with a shallow or localised carrier.", "The chemical potentials rest on energies at 0 K in r²SCAN, by our DFT code, of the elements, the host and any competing phases, each relaxed within its symmetry and searched for lower magnetic states in small cells. Those phases were picked from lists of known and predicted crystals by earlier calculations and learned potentials' estimates, so one may have been missed. Unmeasured cells that seem to be only the host with a little of the guest weren't counted."], "on HSE06": ["Our DFT code then relaxed the perfect cell and six of the defect's structures in HSE06, on the same lattice. The perfect cell's atoms moved by up to 0.11 Å, which gained 1.05 eV, and the defect's structures were given the same moves beforehand. The valence-band top and the gap of 4.08 eV are HSE06's by our DFT code for the crystal's own cell, whose atoms were relaxed likewise, but on a k-mesh and with its symmetry kept. That widened the gap by 0.02 eV.", "The study in r²SCAN has these doubts. Whether a charge more negative than +2 is stable isn't known, since that turns on an energy that this method can't give. The hybrid started only from what was supplied, and from that study's structures, so a level beside a charge of +1 and 0 isn't settled here either.", "At each structure's end our DFT code searched for a lower electronic state, with the net spin free. The atoms were held in that search, so it can miss a state that is lower only once they have moved. For the states that count it found none more than 0.03 eV lower.", "Last, this hybrid relaxed the defect straight from each supplied structure. At +7 that gave the state that counts, whose gain on relaxing is from there.", "With r²SCAN, VASP also relaxed the states that are stable or nearly so in a larger supercell, of 168 atoms whose images lie 12.8 Å apart, and corrected them likewise. That changed their energies by +0.87 eV at +7, +0.66 eV at +6, +0.45 eV at +5, +0.22 eV at +4, +0.09 eV at +3 and +0.04 eV at +2. HSE06 wasn't run in that cell, and its energies at those charges are given the same changes. A still larger cell might move a level by up to as much again, either way. Any other charge takes the change of the nearest one that was repeated.", "As the Fermi level rises through the gap, the defect's charge seems to go from +7 to +5, then +4, then +2, then +1, then 0. (+7/+5) lies 0.33 eV above the valence-band top and 3.75 eV below the conduction-band bottom. It takes more than one electron at once, but there the charge +6 lies 0.05 eV higher, so near that a negative U isn't shown. (+5/+4) lies 0.46 eV above the valence-band top and 3.62 eV below the conduction-band bottom. (+4/+2) lies 2.66 eV above the valence-band top and 1.42 eV below the conduction-band bottom. It takes more than one electron at once (negative U), and there the charge +3 lies 0.16 eV higher. (+2/+1) isn't settled: at a charge of +1, its electron might trap itself in so polar a crystal, and no distortion that would trap it was calculated. (+1/0) isn't settled: at a charge of +1, its electron might trap itself in so polar a crystal, and no distortion that would trap it was calculated. It isn't known whether the defect can turn negative.", "Counting from the valence-band top, the study from r²SCAN's energies, in HSE06's gap of 4.06 eV on r²SCAN's structure, has (+7/+6) at 0.43 eV; (+6/+5) at 0.48 eV; (+5/+4) at 0.68 eV; (+4/+2) at 2.57 eV; (+2/+1) not settled; (+1/0) not settled. Not all of that study's levels are settled.", "At a charge of +4, it has 6 O at 1.95 to 2.01 Å. At a charge of +5, with one unpaired electron and 79% of the atoms' spin on one O and one Pt, it has 6 O at 1.89 to 2.00 Å. At a charge of +2, it has 4 O at 1.99 to 2.05 Å. At a charge of +7, with one unpaired electron and 82% of the atoms' spin on three O, it has 6 O at 1.93 to 2.01 Å, and one Nb atom has moved 2.8 Å away from it.", "The defect's own relaxation in HSE06 gained 1.13 eV at +7, 0.46 eV at +6, 0.34 eV at +5, 0.21 eV at +4, 0.15 eV at +3 and 0.22 eV at +2.", "The following capture's numbers are only for information, and aren't settled, since one of its two states isn't counted as stable. At a charge of +2 the defect can capture a hole from the valence-band top, which frees 2.49 eV. The atoms then move, by 5.7 amu^½ Å in mass-weighted distance, and give 1.76 eV to phonons, so the emission peaks at 0.74 eV. Of that relaxation, 0.37 eV is the correction for the cell's size, mostly for the ions' polarisation beyond it. The motion and its forces are only those within the cell. By the forces that set off that motion, the phonons' mean energy is 44 meV, and so the Huang–Rhys factor is 40. That makes the band 0.65 eV wide at half its height in the cold, and 0.79 eV at 300 K. The two states' parabolas cross 0.08 eV up, which is the classical barrier to capture without light. Any error in HSE06's gap passes into these energies. This capture is at the level (+3/+2), 2.49 eV above the valence-band top and 1.59 eV below the conduction-band bottom. That isn't among the levels above, since the state at a charge of +3 misses being stable by 0.16 eV where it comes nearest. In that state, with one unpaired electron and 55% of the atoms' spin on one Pt, it has 6 O at 1.98 to 2.29 Å.", "Where Pt has a partly filled d or f shell, its levels are less sure, since its starting structures and spins come mostly from semilocal functionals, and a hybrid too can misplace such a shell. At a charge of +7 the correction for the cell's size is 0.7 eV. It takes the charge as a point, and hasn't been tested here at so high a charge, so what rests on that state is less sure than usual. The study stops at a charge of +7, though the defect may have more electrons to lose. So a level may be missing where the Fermi level is low.", "In the study in r²SCAN, the last hole at a charge of +7 is bound hardly more deeply, if at all, than one that traps itself in the perfect crystal, which gains 0.42 eV with its self-interaction avoided. So it may belong or pass to the host, and that charge may not be stable. In such a compound of Nb, HSE06's gap may be too wide as well as too narrow, and the levels' depths err with it.", "The search can miss holes that are trapped on separate anions, and the hybrid was given a further start for them only where its notes say so, on one choice of atoms. So a state with several holes may lie lower than any here, by some tenths of an eV or more, which would move or add levels on the valence band's side."], "on DD-RSH-CAM": ["Our DFT code then relaxed the perfect cell and six of the defect's structures in DD-RSH-CAM, on the same lattice. The perfect cell's atoms moved by up to 0.15 Å, which gained 1.88 eV, and the defect's structures were given the same moves beforehand. The valence-band top and the gap of 4.82 eV are DD-RSH-CAM's by our DFT code for the crystal's own cell, whose atoms were relaxed likewise, but on a k-mesh and with its symmetry kept. That hardly changed the gap. DD-RSH-CAM's share of exact exchange falls from 100% at short range to 18% at long range, which is the inverse of the crystal's electronic permittivity, and is half way between at 0.3 Å. Where a band edge is made of d levels whose shell isn't full, DD-RSH-CAM's gap can be far too wide: by 1 to 3 eV in the monoxides from MnO to NiO (Liu et al., 2020, J. Phys.: Condens. Matter 32, 015502). In our tests it is 0.7 eV too wide in TiO₂, whose shell is empty, and in LiCoO₂, whose cobalt has no moment, it is 6.5 eV where HSE06 gives 4.2.", "The study in r²SCAN has these doubts. Whether a charge more negative than +2 is stable isn't known, since that turns on an energy that this method can't give. The hybrid started only from what was supplied, and from that study's structures, so a level beside a charge of +1 and 0 isn't settled here either.", "At each structure's end our DFT code searched for a lower electronic state, with the net spin free. The atoms were held in that search, so it can miss a state that is lower only once they have moved. For the states that count it found none more than 0.03 eV lower.", "Last, this hybrid relaxed the defect straight from each supplied structure. At +7 that gave the state that counts, whose gain on relaxing is from there.", "With r²SCAN, VASP also relaxed the states that are stable or nearly so in a larger supercell, of 168 atoms whose images lie 12.8 Å apart, and corrected them likewise. That changed their energies by +0.87 eV at +7, +0.66 eV at +6, +0.45 eV at +5, +0.22 eV at +4, +0.09 eV at +3 and +0.04 eV at +2. DD-RSH-CAM wasn't run in that cell, and its energies at those charges are given the same changes. A still larger cell might move a level by up to as much again, either way. Any other charge takes the change of the nearest one that was repeated.", "As the Fermi level rises through the gap, the defect's charge seems to go from +7 to +5, then +4, then +2, then +1, then 0. (+7/+5) lies 1.06 eV above the valence-band top and 3.75 eV below the conduction-band bottom. It takes more than one electron at once, but there the charge +6 lies 0.10 eV higher, so near that a negative U isn't shown. (+5/+4) lies 1.06 eV above the valence-band top and 3.75 eV below the conduction-band bottom. (+4/+2) lies 3.19 eV above the valence-band top and 1.63 eV below the conduction-band bottom. It takes more than one electron at once, but there the charge +3 lies 0.06 eV higher, so near that a negative U isn't shown. (+2/+1) isn't settled: at a charge of +1, its electron might trap itself in so polar a crystal, and no distortion that would trap it was calculated. (+1/0) isn't settled: at a charge of +1, its electron might trap itself in so polar a crystal, and no distortion that would trap it was calculated. It isn't known whether the defect can turn negative.", "Counting from the valence-band top, the study from r²SCAN's energies, in HSE06's gap of 4.1 eV, has (+7/+6) at 0.43 eV; (+6/+5) at 0.48 eV; (+5/+4) at 0.68 eV; (+4/+2) at 2.57 eV; (+2/+1) not settled; (+1/0) not settled. That puts (+7/+6) 3.63 eV, (+6/+5) 3.59 eV, (+5/+4) 3.38 eV and (+4/+2) 1.49 eV below HSE06's conduction-band bottom. Not all of that study's levels are settled.", "At a charge of +4, it has 6 O at 1.94 to 2.01 Å. At a charge of +5, with one unpaired electron and 75% of the atoms' spin on one O, it has 6 O at 1.92 to 2.00 Å. At a charge of +2, it has 4 O at 1.99 to 2.05 Å. At a charge of +7, with one unpaired electron and 87% of the atoms' spin on three O, it has 6 O at 1.92 to 2.00 Å, and one Nb atom has moved 2.8 Å away from it.", "The defect's own relaxation in DD-RSH-CAM gained 2.16 eV at +7, 0.82 eV at +6, 0.67 eV at +5, 0.40 eV at +4, 0.28 eV at +3 and 0.40 eV at +2.", "The following capture's numbers are only for information, and aren't settled, since one of its two states isn't counted as stable. At a charge of +2 the defect can capture a hole from the valence-band top, which frees 3.13 eV. The atoms then move, by 5.3 amu^½ Å in mass-weighted distance, and give 1.80 eV to phonons, so the emission peaks at 1.33 eV. Of that relaxation, 0.39 eV is the correction for the cell's size, mostly for the ions' polarisation beyond it. The motion and its forces are only those within the cell. By the forces that set off that motion, the phonons' mean energy is 47 meV, and so the Huang–Rhys factor is 38. That makes the band 0.69 eV wide at half its height in the cold, and 0.81 eV at 300 K. The two states' parabolas cross 0.25 eV up, which is the classical barrier to capture without light. Any error in DD-RSH-CAM's gap passes into these energies. This capture is at the level (+3/+2), 3.13 eV above the valence-band top and 1.68 eV below the conduction-band bottom. That isn't among the levels above, since the state at a charge of +3 misses being stable by 0.06 eV where it comes nearest. In that state, with one unpaired electron and 56% of the atoms' spin on one Pt, it has 6 O at 1.96 to 2.27 Å.", "Where Pt has a partly filled d or f shell, its levels are less sure, since its starting structures and spins come mostly from semilocal functionals, and a hybrid too can misplace such a shell. At a charge of +7 the correction for the cell's size is 0.8 eV. It takes the charge as a point, and hasn't been tested here at so high a charge, so what rests on that state is less sure than usual. The study stops at a charge of +7, though the defect may have more electrons to lose. So a level may be missing where the Fermi level is low.", "In the study in r²SCAN, the last hole at a charge of +7 is bound hardly more deeply, if at all, than one that traps itself in the perfect crystal, which gains 0.42 eV with its self-interaction avoided. So it may belong or pass to the host, and that charge may not be stable.", "The search can miss holes that are trapped on separate anions, and the hybrid was given a further start for them only where its notes say so, on one choice of atoms. So a state with several holes may lie lower than any here, by some tenths of an eV or more, which would move or add levels on the valence band's side."]}, "run_times": ["HSE06 single point, with a search for lower states, in our DFT code, 2 runs (70 to 71 atoms): 276 to 1,140 s each on 8 vCPUs (AMD EPYC, Intel Xeon).", "HSE06 relaxation, with a search for lower states, in our DFT code, 7 runs (70 to 71 atoms): 216 to 1,946 s each on 8 vCPUs (AMD EPYC, Intel Xeon).", "HSE06 band edges of the host in our DFT code (14 atoms): 23 s on 16 vCPUs (AMD EPYC).", "HSE06 relaxation of the host's own cell in our DFT code (14 atoms): 71 s on 8 vCPUs (AMD EPYC).", "HSE06 band edges of the host in our DFT code (14 atoms): 105 s on 8 vCPUs (Intel Xeon).", "DD-RSH-CAM single point, with a search for lower states, in our DFT code, 2 runs (70 to 71 atoms): 458 to 991 s each on 8 vCPUs (AMD EPYC, Intel Xeon).", "DD-RSH-CAM relaxation, with a search for lower states, in our DFT code, 7 runs (70 to 71 atoms): 336 to 2,656 s each on 8 vCPUs (AMD EPYC, Intel Xeon).", "DD-RSH-CAM band edges of the host in our DFT code (14 atoms): 26 s on 16 vCPUs (AMD EPYC).", "DD-RSH-CAM relaxation of the host's own cell in our DFT code (14 atoms): 243 s on 8 vCPUs (Intel Xeon).", "DD-RSH-CAM band edges of the host in our DFT code (14 atoms): 176 s on 8 vCPUs (Intel Xeon).", "HSE06 relaxation, with a search for lower states, in our DFT code, 2 runs (70 to 71 atoms): 16 to 39 s each on one H100.", "DD-RSH-CAM relaxation, with a search for lower states, in our DFT code, 2 runs (70 to 71 atoms): 21 to 55 s each on one H100.", "HSE06 single point of a reference in our DFT code (1 atoms): 17 s on 8 vCPUs (AMD EPYC).", "r²SCAN single point, with a search for lower states, in our DFT code, 6 runs (70 to 71 atoms): 71 to 318 s each on 8 vCPUs (AMD EPYC, AMD EPYC 9755, Intel Xeon).", "r²SCAN single point of a reference in our DFT code (1 atoms): 3 s on 8 vCPUs (AMD EPYC).", "G₀W₀ of the host in our DFT code (14 atoms): 38 s on 16 vCPUs (Intel Xeon).", "G₀W₀ of a doped supercell in our DFT code, 2 runs (71 atoms): 59 to 62 s each on 16 vCPUs (AMD EPYC)."]}